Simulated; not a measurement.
{"formula": "Fe2TiSi", "space_group": "Fm-3m", "property": "large polarons", "method": {"name": "r²SCAN, by Fröhlich's model and Feynman's solution of it, from the band masses, the Born charges and the vibrations at Γ", "program": "dft", "known_error": "In our tests on six simple semiconductors and halides, the electrons' coupling lay within 20% of the value that follows from measurements in five (listed by Devreese, arXiv:cond-mat/0004497) and was half of it in CuCl (whose measured phonon we took from memory), and holes, edges of d or f bands and compounds of Pb, Bi or Po weren't tested."}, "notes": ["Masses are in electron masses, at the polar phonons' energy from each band edge, and α is the Fröhlich coupling. The model leaves out short-range forces, which can trap a carrier whatever its α.", "The remaining notes are on the crystal's structure and ground state.", "In an intermetallic compound, boride, carbide or silicide of a transition metal, the gap in r²SCAN can be too wide as well as too narrow."], "caution": "Some of these results are doubtful; see the notes after them.", "structure": {"cell": {"a": 5.644}, "sites": [["Fe", "8c", 0.25, 0.25, 0.25], ["Ti", "4a", 0, 0, 0], ["Si", "4b", 0.5, 0.5, 0.5]], "relaxed_in": "r²SCAN", "starting_structure": "a calculated one from the Materials Cloud three-dimensional crystals database, as copied in the data set Massive Atomic Diversity"}, "values": {"electron_frohlich_coupling": 0.433, "electron_polaron_binding_meV": 24, "electron_polaron_mass_m_e": null, "hole_frohlich_coupling": 0.225, "hole_polaron_binding_meV": 12, "hole_polaron_mass_m_e": 0.66, "mean_longitudinal_polar_phonon_meV": 55}, "ground_state": {"method": "r²SCAN", "program": "dft", "energy_above_hull_meV_per_atom": 0, "magnetic_order": "none"}, "notes_on_the_results": {"notes": ["ε∞ is 25.49 and ε₀ is 49.1, and 1/ε∞ − 1/ε₀, as a mean over directions, is 0.0189. The longitudinal polar modes that screen most lie at about 55 meV.", "Electrons, at X: the conductivity mass is 1.8, and α uses ⟨√m⟩² = 2.1. Summed over the polar modes, α is 0.43, and with a mean phonon of 55 meV the length √(ħ/2mω) is 5.7 Å. That is only a few atomic spacings, so the model's values are rough. The polaron is bound by 23.8 meV, and its mass is 2.0. With the band's anisotropy, the coupling adds to the polaron's mass, to first order, as α = 0.61 would in a round band. By direction and band, the masses run from about 0.92 to 35 or more, so one mass stands for them only roughly. The conductivity mass and the polaron's mass are unsure, since they depend on how the band is interpolated and averaged between the calculated directions. So the polaron's mass counts as no value.", "Holes, at Γ: the conductivity mass is 0.63, and α uses ⟨√m⟩² = 0.57, over 3 bands. Summed over the polar modes, α is 0.22, and with a mean phonon of 55 meV the length √(ħ/2mω) is 11.1 Å. The polaron is bound by 12.3 meV, and its mass is 0.66.", "Each band within 0.12 eV of an edge is calculated out to 0.4 Å⁻¹ from it, and interpolated smoothly between the calculated directions. The conductivity mass is from the carriers' mean squared speed in those bands, by Boltzmann's weights. Their kT is set to two fifths of the phonons' energy, so that a parabolic band's current would be carried at that energy.", "For the coupling and the range of masses, a band is taken as a parabola in each direction, which understates α and the polaron's mass where it flattens further out. Where it doesn't reach the phonons' energy, the parabola is fitted where it comes nearest to that, and is rough. In the coupling, a split-off band counts by its Boltzmann factor at 300 K, or is left out if it's over 0.04 eV away and flat in some direction. A polaron's mass is the conductivity mass times the factor that Feynman's whole solution gives for the ellipsoid that best fits its band.", "With so narrow a calculated gap, ε∞ and a light band's mass can be far off, and the polarons' values with them."]}, "run_times": {"this_property": ["r²SCAN DFPT Γ-point phonons, permittivity and Born charges with their ground state (4 atoms, 8×8×8 k-mesh, 8×8×8 k-mesh for the density and further k-points of its own for the field's response): 17 s on 4 vCPUs (AMD EPYC).", "r²SCAN single point with band energies, 2 runs (4 atoms, 8×8×8 k-mesh): 4 s (bands at 56 k-points) and 5 s (bands at 49 k-points) on 4 vCPUs (AMD EPYC).", "Together these used 1.7 vCPU-minutes."]}}